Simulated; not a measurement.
{"formula": "RbYZnBr6", "space_group": "P312", "property": "orbital make-up of the electronic states", "method": {"name": "r²SCAN+rVV10, with Löwdin's projections of the states", "program": "our DFT code", "known_error": "In our tests on 61 crystals, our DFT code and VASP agreed within 0.05 eV on a centre and 1 point on a share nine times in ten, but another choice of orbitals often changes a share by 10 to 60% of itself, and typically moves a centre by 0.1 eV, or by 0.3 for an early metal's d and 0.7 for a metal's p."}, "notes": ["Our DFT code projects the states on free atoms' orbitals, made orthogonal by Löwdin's method, and our own script averages over energy, so counts and shares are approximate.", "A shell's centre is the mean energy of the middle 80% of its filled states, over all its element's atoms, and its marks are the means around their 10% and 90% points. Its count includes its share of the bonds, so a formally empty shell has one too.", "In our tests against measurement (in arXiv:1505.05245 and arXiv:2007.11150), r²SCAN put the d states of Zn and Cd 1.6 to 3.2 eV too high.", "Energies are from the valence-band top, and states are counted down to −17 eV. A shell may have gaps between its marks, so its centre is a mean and needn't be a level. Weight in a distant band can pull a mark far out, and the centre too.", "The shares of the highest filled and the lowest empty state are means over any states that are degenerate with them. Those within 0.3 eV can differ, since a flatter band nearby can outweigh that state.", "The d shell of Y is wide enough to take in part of the neighbours' states, so its weight in the filled states can be too high.", "These states are calculated without spin–orbit coupling, which would split Br 4p and Rb 4p.", "The remaining notes are on the crystal's structure and ground state.", "The gap of a halide in r²SCAN+rVV10 is typically 25 to 35% too narrow, by our tests."], "caution": "Some of these results are doubtful; see the notes after them.", "structure": {"cell": {"a": 7.001, "c": 7.406}, "sites": [["Rb", "1a", 0, 0, 0], ["Y", "1d", "1/3", "2/3", 0.5], ["Zn", "1f", "2/3", "1/3", 0.5], ["Br", "6l", 0.379, 0.018, 0.7103]], "relaxed_in": "r²SCAN+rVV10", "starting_structure": "a calculated one from the Alexandria database"}, "values": {"filled_shells": {"Rb 4p": {"electrons_per_atom": 6.0, "centre_eV": -8.9, "lower_mark_eV": -8.9, "upper_mark_eV": -8.9}, "Y 4d": {"electrons_per_atom": 1.6, "centre_eV": null, "lower_mark_eV": null, "upper_mark_eV": -0.7}, "Zn 3d": {"electrons_per_atom": 10.0, "centre_eV": -5.21, "lower_mark_eV": -5.3, "upper_mark_eV": -5.0}, "Br 4p": {"electrons_per_atom": 5.5, "centre_eV": -1.12, "lower_mark_eV": -2.6, "upper_mark_eV": -0.2}}, "shares_within_0.3_eV_of_the_valence_band_top_percent": {"Br 4p": 97, "Zn 3d": 2, "Y 4d": 1, "the rest": 1}, "shares_within_0.3_eV_of_the_conduction_band_bottom_percent": {"Y 4d": 38, "Br 4p": 13, "the rest": 49}, "shares_of_the_highest_filled_state_percent": {"Br 4p": 98, "Zn 3d": 2, "the rest": 1}, "shares_of_the_lowest_empty_state_percent": {"Y 4d": 31, "Br 4p": 10, "the rest": 59}}, "ground_state": {"method": "r²SCAN+rVV10", "program": "our DFT code", "energy_above_hull_meV_per_atom": 55, "magnetic_order": "none"}, "notes_on_the_results": {"notes": ["Part of Y 4d lies far down, among the s bands, which pull its lower mark down to −13.1 eV, and can pull its centre too, which comes out at −2.77 eV, so neither is given as a value.", "The highest energy at which Rb 4p holds most of the states is −8.84 eV, and the next band begins 3.50 eV above that.", "The rest of the states lies in shells that aren't named, such as most elements' outer s, or in no orbital, as between the atoms. At the conduction-band bottom it is so large that the named shells are a poor description. Most metals' empty p shells aren't projected on, so their neighbours' counts and shares take in part of that weight."]}, "run_times": {"this_property": ["Our DFT code, r²SCAN+rVV10 single point with density of states (9 atoms, 4×4×4 k-mesh, 648-point k-mesh for the density of states): 40 s on 16 vCPUs (Intel Xeon)."]}}